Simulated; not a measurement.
{"formula": "Cs5P2Br2", "space_group": "Cmce", "property": "effective masses", "method": {"name": "r²SCAN+rVV10 without spin–orbit coupling or phonons, as the bare bands' conductivity masses, averaged over each edge's carriers at 300 K", "program": "The DFT code and BoltzTraP2 26.3.1", "known_error": "Our tests don't cover masses that fail their checks, or that are from a gap under 0.1 eV."}, "notes": ["Values are capped at 50 mₑ. A heavier mass is only rough, and the interpolation's noise can make it far too light.", "The remaining notes are on the crystal's structure and ground state.", "r²SCAN+rVV10 can choose the wrong magnetic order, or give one to a crystal that really has none."], "caution": "Some of these results are doubtful; see the notes after them.", "structure": {"cell": {"a": 17.412, "b": 9.129, "c": 9.146}, "sites": [["Cs", "4a", 0, 0, 0], ["Cs", "16g", 0.1326, 0.1938, 0.3075], ["P", "8f", 0, 0.0837, 0.5835], ["Br", "8d", 0.2131, 0, 0]], "relaxed_in": "r²SCAN+rVV10", "starting_structure": "a calculated one from the Alexandria database"}, "values": {"electron_mass_mₑ": null, "hole_mass_mₑ": null}, "ground_state": {"method": "r²SCAN+rVV10", "program": "dft", "energy_above_hull_meV_per_atom": 20, "magnetic_order": "ferromagnetic", "kind_of_order_is_decided_in_this_method": false}, "notes_on_the_results": {"notes": ["Carrier masses, by BoltzTraP2 on the DFT code's bands in r²SCAN+rVV10 without spin–orbit coupling, whose gap is 0.08 eV. They are averaged over the carriers in all of a band edge's valleys at 300 K, with one relaxation time. Below, k is in the reciprocal axes of the conventional cell. The figures in these notes are only a guide, and aren't given as values.", "Electrons, whose edge lies at the zone-boundary point k = (1, 0, 0): 6.46 mₑ along c, 7.16 along b and 8.19 along a, with a harmonic mean of 7.20. Their density-of-states mass, that of one band with both spins which would hold as many carriers as all their valleys do, is 3.58 mₑ. At the edge's own wavevector, the next band of its spin lies 0.09 eV higher. Among the states within 0.1 eV of the edge, that vertical distance falls to zero. The other spin's edge lies about 1.06 eV higher.", "Holes, whose edge lies at the zone-boundary point k = (0.5, 0.5, 0.5): 0.53 mₑ along c, 0.53 along b and 2300 along a, with a harmonic mean of 0.79. Their density-of-states mass, that of one band with both spins which would hold as many carriers as all their valleys do, is 1.82 mₑ. Two bands of one spin meet at the edge, to within 5 meV. The other spin's edge lies about 0.18 eV lower.", "With a gap under 0.1 eV the masses are unsure, since a slight error in the levels could close it, or change a light mass greatly.", "The remaining notes are on the crystal's structure and ground state.", "The magnetic order is undecided, since a rougher run with opposed spins, which are slight within the atomic spheres, ended near or below parallel spins and wasn't followed up.", "In r²SCAN+rVV10, a gap as narrow as this crystal's is often half the real one, or less."]}, "run_times": {"this_property": ["r²SCAN+rVV10 single point with band energies, 6 runs (18 atoms, 144 k-points, spin-polarised): from 32 s (bands at 1 k-point) to 5.5 min (bands at 320 k-points) on 16 vCPUs (Intel Xeon), summing to 14 min.", "BoltzTraP2, band interpolation and Boltzmann transport (18 atoms, 6 bands, 326 irreducible k-points): 4 s on 4 vCPUs (Intel Xeon).", "Together these used 3.8 vCPU-hours."]}}